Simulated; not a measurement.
{"formula": "CaNiGa3Ge", "space_group": "I4mm", "property": "optical response and colour of a metal", "method": {"name": "r²SCAN", "program": "dft", "known_error": "In our tests on 21 metals, its reflectance near 633 nm missed the measured one by 4 percentage points in the median, but by 19 to 28 in copper, TiN and AuAl₂, and in an earlier test by 38 in VN."}, "notes": ["The spectrum is that of independent particles, without local fields or spin–orbit coupling. The free electrons' damping isn't calculated, but taken as 0.1 eV. The transitions between bands are smeared by 0.1 eV, and their lifetimes, which would smooth peaks and dips, are left out.", "A reflectance is a flat surface's at normal incidence, and the colour is that of its mirror reflection in daylight. They and ε are means over polarisations. The film is free-standing and has that mean ε, and the sunlight is AM1.5G. The sphere is far smaller than the wavelength, and a value for a range is a mean over photon energy. The dip is the lowest clear local minimum from 390 to 750 nm, and its place is only rough.", "The lowest plasmon is taken as the first energy at which ε₁ rises through zero with an ε₂ under 2, or under 5 if that zero is sharp. The strongest peak of energy loss can lie far higher. Over 8 eV ε₁ often grazes zero, so the plasmon can be many eV wide, and another zero could have counted. Its energy hasn't been tested against measurement."], "structure": {"cell": {"a": 4.185, "c": 24.001}, "sites": [["Ca", "2a", 0, 0, 0], ["Ca", "2a", 0, 0, 0.3006], ["Ni", "2a", 0, 0, 0.1414], ["Ni", "2a", 0, 0, 0.8629], ["Ga", "4b", 0, 0.5, 0.0887], ["Ga", "4b", 0, 0.5, 0.1973], ["Ga", "4b", 0, 0.5, 0.4066], ["Ge", "2a", 0, 0, 0.4973], ["Ge", "2a", 0, 0, 0.7674]], "relaxed_in": "r²SCAN", "starting_structure": "a calculated one, made by putting other elements into a structure from the Materials Project or the Crystallography Open Database and relaxing it with the learned potential PET-OMat"}, "values": {"unscreened_plasma_energy_of_free_electrons_eV": 4.37, "least_unscreened_plasma_energy_over_polarisations_eV": 3.15, "polarisation_of_plasmon_and_onset": "across c", "lowest_plasmon_eV": 14.57, "interband_onset_eV": null, "reflectance_percent": {"450 nm": 61, "550 nm": 65, "633 nm": 60, "650 nm": 59}, "permittivity_at_633_nm": {"ε1": -0.54, "ε2": 30}, "dip_in_reflectance": {"wavelength_nm": 670, "reflectance_percent": 58}, "interband_ε2": {"0.5 eV": 82, "0.75 eV": 56, "1 eV": 42, "1.25 eV": 37, "1.5 eV": 28, "2 eV": 31, "3 eV": 17, "5 eV": 6.9}, "plasmonic_quality_−ε1/ε2_at_633_nm": 0.02, "colour_CIELAB": {"L*": 83, "a*": -2, "b*": 2, "C*": 3}, "sunlight_absorbed_by_an_opaque_piece_percent": 36, "daylight_through_a_10_nm_film_percent": 15, "width_of_hyperbolic_range_eV": 0.0, "absorption_of_a_small_sphere_in_water_um2_per_um3": {"400 to 700 nm": 12, "700 to 1350 nm": 4.4}, "mean_interband_ε2_from_800_to_2500_nm": 46}, "ground_state": {"method": "r²SCAN", "program": "dft", "energy_above_hull_meV_per_atom": 75, "magnetic_order": "none"}, "notes_on_the_results": {"notes": ["The free electrons' plasma energy is 4.37 eV (4.9 across c and 3.2 along c). The plasmon is given for light polarised across c, where the crystal conducts best. That polarisation's ε₁ first rises through zero at 1.86 eV, but with an ε₂ of 22 that is too damped to count as a plasmon. The lowest zero that is sharp, or has little loss, is the plasmon at 14.57 eV.", "For light polarised across c, the ε₂ of the transitions between bands is already over 1 at 0.3 eV, the lowest energy that is looked at, so no onset is given. A clear window, in which it stays under 1 just above the plasmon, is looked for only where the plasmon lies under 5 eV.", "At 633 nm, by axis, ε is 1.1 + 24i across c and −3.8 + 42i along c. Depending on the polarisation, it reflects 56% across c and 66% along c, a contrast of 10 points.", "The absorption of a small sphere of it in water has no strong, clear peak between 0.5 and 5 eV, but rises to 77 μm² per μm³ by 5 eV. The sphere's plasmon needs ε₁ near −3.5 and a small ε₂.", "From 0.93 eV to 1.85 eV, ε₁ is negative for one polarisation and positive for another, and that is the widest of several such stretches. But to count as hyperbolic it has to be larger in size than ε₂ in both, and no such range is 0.05 eV wide. Within that stretch it comes nearest at 1.08 eV, where ε is −13 + 42i across c and 9.3 + 48i along c."]}, "run_times": {"this_property": ["r²SCAN single point with independent-particle optics (12 atoms, 288 k-points, 167 bands, k·p interpolation between the k-points): 3.2 min on 4 vCPUs (Intel Xeon)."]}}